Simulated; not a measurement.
{"formula": "Sc3Rh5", "space_group": "Cmmm", "property": "electric field gradients and quadrupole couplings", "method": {"name": "r²SCAN", "program": "dft", "known_error": "In our tests on 74 crystals, 83 quadrupole couplings of various elements lay typically 10% from the measured ones, and within 25% four times in five, though small ones can be far off."}, "notes": ["The gradients are for atoms at rest. Vzz is the tensor's principal value of largest size. A coupling is the size of eQVzz/h, for the isotope's tabulated quadrupole moment Q (Stone, IAEA, INDC(NDS)-0833, 2021). A site's number counts its element's sites in the structure's order."], "caution": "Some of these results are doubtful; see the notes after them.", "structure": {"cell": {"a": 7.058, "b": 8.406, "c": 4.22}, "sites": [["Sc", "2a", 0, 0, 0], ["Sc", "4j", 0, 0.286, 0.5], ["Rh", "2b", 0.5, 0, 0], ["Rh", "4e", 0.25, 0.25, 0], ["Rh", "4h", 0.2211, 0, 0.5]], "relaxed_in": "r²SCAN", "starting_structure": "a calculated one from the Alexandria database"}, "values": {"sites": {"Sc1": {"Vzz_1e21_V_per_m2": 1.6, "asymmetry": 0.15, "Vzz_axis": "along b", "isotope": "45Sc", "quadrupole_coupling_size_MHz": 8.52, "highest_NQR_line_MHz": 1.82}, "Sc2": {"Vzz_1e21_V_per_m2": -0.44, "asymmetry": 0.03, "Vzz_axis": "along a", "isotope": "45Sc", "quadrupole_coupling_size_MHz": 2.33, "highest_NQR_line_MHz": 0.5}, "Rh1": {"Vzz_1e21_V_per_m2": -4.52, "asymmetry": 0.54}, "Rh2": {"Vzz_1e21_V_per_m2": 7.54, "asymmetry": 0.93}, "Rh3": {"Vzz_1e21_V_per_m2": -5.37, "asymmetry": 0.49}}}, "ground_state": {"method": "r²SCAN", "program": "dft", "energy_above_hull_meV_per_atom": 43, "magnetic_order": "none"}, "notes_on_the_results": {"notes": ["At Rh1, Rh2 and Rh3, a coarser mesh of k-points may change the gradient by up to a quarter, or by 0.04 × 10²¹ V/m² where it is small.", "Where the asymmetry is near 1, Vzz's sign and axis say little."]}, "run_times": {"this_property": ["r²SCAN single point with electric field gradients, 2 runs (8 atoms): 13 s (1,458 k-points) and 23 s (3,168 k-points) on 16 vCPUs (AMD EPYC)."]}}